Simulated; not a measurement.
{"formula": "MgCoH3", "space_group": "Pm-3m", "property": "relaxed structure and formation energy", "method": {"name": "r²SCAN", "program": "dft", "known_error": "On compounds other than oxides and halides in our tests, it missed measured formation enthalpies by 0.06 eV per atom and volumes by 1.6% on average. Its competing phases and elements may have used any of our builds. Put on one zero, their energies agreed within 0.13 meV per atom in nine of ten, but about one magnetic run in fifty ended in another state."}, "notes": ["A learned potential took the relaxation's first steps, and DFT finished it. No distortion of lower symmetry was looked for, except any that an order of spins or orbitals brings, so the crystal may be unstable against one.", "The hull is built from a list of measured and predicted phases of these elements, in the same method. Most of those were relaxed by a learned potential and then loosely by DFT, which in a few left the potential's cell as it was.", "In our tests the cohesive energies of 22 transition metals missed by 0.4 eV per atom on average, and a compound carries its elements' errors in proportion.", "The formation energy leaves out zero-point energy, which matters with so much hydrogen.", "Our list of phases has no other structure of this formula, so none was compared.", "Its gap is called direct or indirect in the zone of the magnetic cell, which is twice as large as the crystal's primitive cell and folds its bands.", "r²SCAN can choose the wrong magnetic order, or give one to a crystal that really has none.", "r²SCAN puts the magnetic metals Cr, Fe and Co too low in energy beside many of their compounds, so this crystal's energy above the hull may be too high."], "caution": "Some of these results are doubtful; see the notes after them.", "values": {"formation_energy_eV_per_atom": -0.212, "energy_above_hull_meV_per_atom": 44, "cohesive_energy_eV_per_atom": 2.9, "band_gap_eV": 1.24, "gap_is_direct": false, "least_direct_gap_eV": 1.89, "density_g_per_cm3": 3.98, "volume_Å3_per_atom": 7.2, "magnetic_order": "antiferromagnetic", "kind_of_order_is_decided_in_this_method": true, "net_moment_μB_per_formula_unit": 0.0, "dimensions_of_bonding": 3, "is_polar": false, "nearest_neighbours_Å": {"Co–H": 1.65, "Mg–H": 2.33}, "neighbours": {"Mg": "12 H at 2.33 Å [MgH₁₂ cuboctahedron]", "Co": "6 H at 1.65 Å [CoH₆ octahedron]", "H": "2 Co at 1.65 Å (180° apart) and 4 Mg at 2.33 Å"}, "shortest_distances_of_other_pairs_Å": {"Mg–Co": 2.86, "Mg–Mg": 3.3, "Co–Co": 3.3}, "lowest_mixture_of_other_formulas": [{"formula": "Mg2CoH5", "space_group": "P4/nmm", "share_of_atoms": 0.533, "formation_energy_eV_per_atom": -0.299, "structure_is_from": "the Materials Project"}, {"formula": "Mg3Co2H12", "space_group": "P-4m2", "share_of_atoms": 0.378, "formation_energy_eV_per_atom": -0.256, "structure_is_from": "our own calculations"}, {"formula": "Co", "share_of_atoms": 0.089}], "energy_above_that_mixture_meV_per_atom": 44}, "structure": {"cell": {"a": 3.302}, "sites": [["Mg", "1a", 0, 0, 0], ["Co", "1b", 0.5, 0.5, 0.5], ["H", "3c", 0, 0.5, 0.5]], "relaxed_in": "r²SCAN", "before_relaxation": {"source": "a calculated one from the Alexandria database", "space_group": "Pm-3m", "cell": {"a": 3.284}, "sites": [["Mg", "1a", 0, 0, 0], ["Co", "1b", 0.5, 0.5, 0.5], ["H", "3c", 0, 0.5, 0.5]]}}, "notes_on_the_results": {"notes": ["Through its 12 H, Mg shares faces with 6 Mg and 8 Co, and corners with 12 Mg. Through its 6 H, Co shares faces with 8 Mg, and corners with 6 Co (Co–H–Co 180°).", "The formation energy is relative to hcp Mg, ferromagnetic fcc Co (lower in r²SCAN than its usual form) and H₂ molecules.", "The relaxed crystal is itself among the listed phases, one built by analogy.", "Without a U, the gap in r²SCAN of a compound with moments on an open d shell can be several times too narrow."]}, "run_times": {"relaxation_and_ground_state": ["The learned potential PET-OMat, first guess at the structure, which DFT may not use (5 atoms): 6 s on 4 vCPUs (Intel Xeon).", "r²SCAN single point, 16 runs: from 4 s (5 atoms, 256 k-points, spin-polarised) to 13 s (10 atoms, 864 k-points, spin-polarised, light settings) on 4 vCPUs (Intel Xeon), summing to 1.9 min.", "r²SCAN relaxation, 6 runs (spin-polarised): from 7 s (10 atoms, 5×5×5 k-mesh, 5 steps) to 16 s (5 atoms, 1,024 k-points, 4 steps) on 4 vCPUs (Intel Xeon), summing to 64 s.", "r²SCAN single point with band energies, 2 runs (10 atoms, 8×8×8 k-mesh, spin-polarised): 7 s (bands at 21 k-points) and 13 s (bands at 47 k-points) on 4 vCPUs (Intel Xeon).", "Together these used 14 vCPU-minutes."]}}